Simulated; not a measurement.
{"formula": "Sc12InAl3", "space_group": "P4/mmm", "property": "orbital make-up of the electronic states", "method": {"name": "r²SCAN, with Löwdin's projections of the states", "program": "our DFT code", "known_error": "In our tests on 61 crystals, our DFT code and VASP agreed within 0.05 eV on a centre and 1 point on a share nine times in ten, but another choice of orbitals often changes a share by 10 to 60% of itself, and typically moves a centre by 0.1 eV, or by 0.3 for an early metal's d and 0.7 for a metal's p."}, "notes": ["Our DFT code projects the states on free atoms' orbitals, made orthogonal by Löwdin's method, and our own script averages over energy, so counts and shares are approximate.", "A shell's centre is the mean energy of the middle 80% of its filled states, over all its element's atoms, and its marks are the means around their 10% and 90% points. Its count includes its share of the bonds, so a formally empty shell has one too.", "Energies are from the Fermi level, and states are counted down to −17 eV. A shell may have gaps between its marks, so its centre is a mean and needn't be a level. Weight in a distant band can pull a mark far out, and the centre too.", "Densities of states are of both spins, and are converged to about 5%, except beside narrow peaks and in dips. Those at the Fermi level are averaged over about 0.1 eV, so beside a steep edge they take in its tail.", "The rest of the states lies in shells that aren't named, such as most elements' outer s, or in no orbital, as between the atoms. Most metals' empty p shells aren't projected on, so their neighbours' counts and shares take in part of that weight.", "The d shell of Sc is wide enough to take in part of the neighbours' states, so its weight in the filled states and at the Fermi level can be too high.", "These states are calculated without spin–orbit coupling, which would split In 5p.", "The remaining notes are on the crystal's structure and ground state.", "r²SCAN can give a metal moments that are too large, or that the real one lacks, and can choose the wrong order."], "values": {"filled_shells": {"Sc 3d": {"electrons_per_atom": 1.9, "centre_eV": -1.08, "lower_mark_eV": -3.1, "upper_mark_eV": -0.2}, "In 5s": {"electrons_per_atom": 1.2, "centre_eV": -5.92, "lower_mark_eV": -6.9, "upper_mark_eV": -3.6}, "In 5p": {"electrons_per_atom": 2.9, "centre_eV": -1.94, "lower_mark_eV": -3.7, "upper_mark_eV": -0.8}, "Al 3p": {"electrons_per_atom": 2.8, "centre_eV": -1.83, "lower_mark_eV": -3.5, "upper_mark_eV": -0.8}}, "states_at_the_fermi_level_per_eV_per_atom": 0.72, "mean_states_per_eV_per_atom_in_ranges_from_the_fermi_level": {"−1.5 to 0 eV": 1.01, "−0.3 to 0 eV": 0.99, "0 to 0.3 eV": 0.77, "0 to 1.5 eV": 1.11}, "shares_at_the_fermi_level_percent": {"Sc 3d": 82, "Al 3p": 4, "In 5p": 1, "the rest": 12}, "states_at_the_fermi_level_per_eV_per_atom_of_its_element": {"Sc 3d": 0.79, "In 5s": 0.003, "In 5p": 0.16, "Al 3p": 0.17}}, "structure": {"cell": {"a": 4.464, "c": 17.841}, "sites": [["Sc", "1a", 0, 0, 0], ["Sc", "1b", 0, 0, 0.5], ["Sc", "2g", 0, 0, 0.2516], ["Sc", "4i", 0, 0.5, 0.1286], ["Sc", "4i", 0, 0.5, 0.3761], ["In", "1c", 0.5, 0.5, 0], ["Al", "1d", 0.5, 0.5, 0.5], ["Al", "2h", 0.5, 0.5, 0.2516]], "relaxed_in": "r²SCAN", "starting_structure": "a calculated one from the Alexandria database"}, "ground_state": {"method": "r²SCAN", "program": "our DFT code", "energy_above_hull_meV_per_atom": 31, "magnetic_order": "ferromagnetic"}, "notes_on_the_results": {"notes": ["Within 1.5 eV of the Fermi level the density of states, per eV and atom and averaged over about 0.1 eV, is highest (1.76) at +0.95 eV. It stays above half of that from +0.33 to +1.48 eV. Within 1.5 eV of the Fermi level it is lowest (0.57) at the lower end of that range."]}, "run_times": {"this_property": ["Our DFT code, r²SCAN single point with density of states (16 atoms, 192 k-points, 900-point k-mesh for the density of states, spin-polarised): 72 s on 16 vCPUs (AMD EPYC)."]}}